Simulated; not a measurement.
{"formula": "HgZnSe2", "space_group": "I-42d", "property": "effective masses", "method": {"name": "r²SCAN+rVV10 without spin–orbit coupling or phonons, as the bare bands' conductivity masses, averaged over each edge's carriers at 300 K", "program": "The DFT code and BoltzTraP2 26.3.1"}, "notes": ["A carrier's mass is the harmonic mean over directions.", "The distance to the next band is the least at one k-point, among the states within 0.1 eV of the edge.", "A density-of-states mass gives the effective density of states at 300 K, and can lie under the conductivity mass where a band isn't parabolic.", "Spin–orbit coupling on its heavy atoms can change the masses markedly."], "caution": "Some of these results are doubtful; see the notes after them.", "values": {"electron_mass_mₑ": 0.057, "electron_density_of_states_mass_mₑ": 0.051, "effective_density_of_conduction_states_at_300_K_per_cm3": 2.9e+17, "conduction_bottom_at": "Γ", "distance_to_the_next_conduction_band_eV": 2.21, "hole_mass_mₑ": 0.62, "hole_masses_by_direction_mₑ": {"in the ab plane": 0.63, "along c": 0.59}, "hole_density_of_states_mass_mₑ": 0.94, "effective_density_of_valence_states_at_300_K_per_cm3": 2.3e+19, "valence_top_at": "Γ", "distance_to_the_next_valence_band_eV": 0.0}, "structure": {"cell": {"a": 5.914, "c": 11.631}, "sites": [["Hg", "4a", 0, 0, 0], ["Zn", "4b", 0, 0, 0.5], ["Se", "8d", 0.2815, 0.25, 0.125]], "relaxed_in": "r²SCAN+rVV10", "starting_structure": "a calculated one from the Alexandria database"}, "ground_state": {"method": "r²SCAN+rVV10", "program": "dft", "energy_above_hull_meV_per_atom": 17, "magnetic_order": "none"}, "notes_on_the_results": {"notes": ["The gap of these bands, 0.44 eV, is well under HSE06's with spin–orbit coupling, 0.89, so a light band's mass is probably too light.", "The remaining notes are on the crystal's structure and ground state.", "Learned potentials relaxed some other structures of this formula and put them higher, and DFT didn't calculate them, so one may still be lower.", "In r²SCAN+rVV10, a gap as narrow as this crystal's is often half the real one, or less."], "on_the_method": {"known_error": "These bands' gap is far from HSE06's, which our tests don't cover, and a light band's mass can then be off by a factor of two or more."}}, "run_times": {"this_property": ["r²SCAN+rVV10 single point with band energies (8 atoms, 147 k-points, bands at 30 k-points): 16 s on 4 vCPUs (AMD EPYC).", "r²SCAN+rVV10 single point with band energies, 5 runs (8 atoms, 147 k-points): from 8 s (bands at 101 k-points) to 21 s (bands at 252 k-points) on 16 vCPUs (AMD EPYC), summing to 78 s.", "BoltzTraP2, band interpolation and Boltzmann transport (8 atoms, 4 bands, 613 irreducible k-points): 12 s on 4 vCPUs (AMD EPYC).", "Together these used 23 vCPU-minutes."]}}